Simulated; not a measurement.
{"formula": "Sr2CaMoO6", "space_group": "Fm-3m", "property": "Seebeck coefficient against doping and temperature", "of": {"carriers": "holes"}, "method": {"name": "Boltzmann equation at a constant relaxation time, on HSE06's bands with spin–orbit coupling, as our own script fitted them to its levels and r²SCAN's", "program": "The DFT code and BoltzTraP2 26.3.1", "known_error": "In our only tests with gaps over 1 eV in r²SCAN, on three oxides and TiCoSb, whose gaps reach 2.2 eV, it fell short of all 14 measured coefficients, typically by a third."}, "notes": ["BoltzTraP2 interpolated the bands from 70 k-points that symmetry leaves distinct, and misses further points near the edges by about 1 meV.", "Each mass is that of one parabolic band with as many holes and the same conductivity or Seebeck coefficient.", "While one sign of carrier conducts, the coefficient depends on how the relaxation time changes with energy, and not on its length. The second set of values has scattering in proportion to the density of states, which in doped crystals missed measurements by more, nearly always falling short, and sometimes had the wrong sign.", "Doping only moves the Fermi level in the static crystal's bands, which is crude at 10²¹ per cm³. Phonon drag and polarons are left out, and whether the crystal can be so doped or so heated isn't calculated.", "The remaining notes are on the crystal's structure and ground state.", "A real form can lie above another if it is made at high pressure or temperature. DFT can also misrank two forms, as r²SCAN puts rutile above anatase, and hcp Co above bcc.", "The gap in r²SCAN is typically 20 to 30% too narrow, by our tests."], "caution": "Some of these results are doubtful; see the notes after them.", "values": {"net_doping_per_cm3": [1e+18, 1e+19, 1e+20, 1e+21], "seebeck_coefficient_microvolt_per_K": {"300 K": [738, 540, 344, 162], "600 K": [816, 617, 419, 224], "900 K": [848, 650, 451, 253]}, "seebeck_coefficient_with_scattering_by_density_of_states_microvolt_per_K": {"300 K": [668, 471, 280, 128], "600 K": [782, 583, 386, 201], "900 K": [826, 627, 429, 234]}, "conductivity_over_relaxation_time_1e18_per_ohm_m_s": {"300 K": [0.013, 0.13, 1.3, 12], "600 K": [0.012, 0.12, 1.2, 12], "900 K": [0.011, 0.11, 1.1, 11]}, "fermi_level_below_the_valence_band_top_eV": {"300 K": [-0.15, -0.09, -0.03, 0.05], "600 K": [-0.36, -0.24, -0.12, 0.01], "900 K": [-0.59, -0.41, -0.23, -0.04]}, "conductivity_mass_in_electron_masses": {"300 K": [2.2, 2.2, 2.2, 2.3], "600 K": [2.3, 2.3, 2.3, 2.4], "900 K": [2.5, 2.5, 2.5, 2.5]}, "seebeck_mass_in_electron_masses": {"300 K": [6.6, 6.7, 6.7, 6.8], "600 K": [6.1, 6.1, 6.1, 5.9], "900 K": [5.2, 5.2, 5.2, 5.0]}, "highest_power_factor_over_relaxation_time_1e10_W_per_m_K2_s": {"300 K": 32, "600 K": 60, "900 K": 72}, "doping_at_that_power_factor_per_cm3": {"300 K": 1e+21, "600 K": 1e+21, "900 K": 1e+21}, "seebeck_coefficient_at_that_power_factor_microvolt_per_K": {"300 K": 162, "600 K": 224, "900 K": 253}, "gap_of_these_bands_eV": 3.41}, "structure": {"cell": {"a": 8.247}, "sites": [["Sr", "8c", 0.25, 0.25, 0.25], ["Ca", "4a", 0, 0, 0], ["Mo", "4b", 0.5, 0.5, 0.5], ["O", "24e", 0.2689, 0, 0]], "relaxed_in": "r²SCAN", "starting_structure": "a calculated one from the Materials Project"}, "ground_state": {"method": "r²SCAN", "program": "dft", "energy_above_hull_meV_per_atom": 68, "magnetic_order": "none"}, "notes_on_the_results": {"notes": ["The bands are r²SCAN's, corrected by a fit to HSE06's own levels at 52 k-points. Near the edges the fit misses a point that is left out of it by about 1 meV, on average.", "The bands have a gap of 3.41 eV, against a gap of 2.45 eV in r²SCAN with spin–orbit coupling.", "Within 0.3 eV of their top, the valence bands have maxima at Γ (one valley, shared by 2 bands) and at Γ (one valley, 0.02 eV lower).", "The highest power factor is sought among the dopings of 10¹⁷ to 10²¹ per cm³ that give the coefficient the carriers' own sign, and leave the Fermi level within 0.5 eV of the gap. At 300, 600 and 900 K it is still rising at one of those limits.", "The remaining notes are on the crystal's structure and ground state.", "The crystal lies 68 meV per atom above another structure of this formula, a measured one (COD 1536764) in space group P2_1/c."]}, "run_times": {"this_property": ["r²SCAN+SOC single point with band energies, 4 runs (10 atoms, 4×4×4 k-mesh): from 9 s (bands at 4 k-points) to 18 s (bands at 20 k-points) on 4 vCPUs (AMD EPYC), summing to 48 s.", "r²SCAN+SOC single point with band energies (10 atoms, 4×4×4 k-mesh, bands at 67 k-points): 12 s on 16 vCPUs (AMD EPYC).", "Gaussian-process model of a hybrid's correction to the bands, 3 runs: 2 s each on 4 vCPUs (AMD EPYC), summing to 6 s.", "HSE06+SOC single point with band energies, 2 runs (10 atoms, 3×3×3 k-mesh, light settings): 43 s (bands at 20 k-points) and 45 s (bands at 28 k-points) on 16 vCPUs (AMD EPYC).", "BoltzTraP2, band interpolation and Boltzmann transport (10 atoms, 12 bands, 70 irreducible k-points): 9 s on 4 vCPUs (AMD EPYC).", "BoltzTraP2, band interpolation and search for valleys (10 atoms, 12 bands, 70 irreducible k-points): 4 s on 4 vCPUs (AMD EPYC).", "Together these used 31 vCPU-minutes."]}}